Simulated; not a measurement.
{"property": "core-level binding energies and their shifts (XPS)", "surface": "α-cristobalite SiO₂(101) with 4.9 single silanols per nm²", "species": "What this step leaves on the surface.", "step": "First ligand exchange, on α-cristobalite SiO₂(101) with 4.9 single silanols per nm²: NiCp₂ binds at O–H and loses Cp as CpH", "equation": "O–H* + NiCp₂ → O–Ni(C₅H₅)* + CpH", "notation": "A star marks what is bound to the surface. Cp is cyclopentadienyl.", "molecules": ["NiCp₂, bis(cyclopentadienyl)nickel", "CpH, cyclopentadiene"], "structure_from": "r²SCAN+rVV10 in our DFT code relaxed it, after a search with a learned potential. In that functional the step's energy is +0.43 eV, where a negative one is downhill. That doesn't show that the step occurs, and the product may have lower forms.", "series": ["Core levels after a step on several surfaces: NiCp₂ binds at X–H and loses Cp as CpH, changing the surface", "Core levels after a step on α-cristobalite SiO₂(101) with 4.9 single silanols per nm²: M(C₅H₅)₂ binds at O–H and loses Cp as CpH, changing the central atom M", "Core levels after a step on α-cristobalite SiO₂(101) with 4.9 single silanols per nm²: NiL₂ binds at O–H and loses L as HL, changing the ligand L"], "slab": "The slab was cut from the bulk crystal, with two sheets of tetrahedra. Its lowest layers are held at the bulk's places, and their cut bonds are capped with H. Its top was annealed with the learned potential PET-MAD-S 1.6, and r²SCAN+rVV10 then chose among several forms. Here its cell has 64 O, 32 Si, 20 H, Ni and 5 C in all, on 1.63 nm², which makes 0.61 of the added species per nm².", "definition": "A binding energy is the energy that takes one electron out of that atom's core shell, with the other electrons relaxed and the nuclei held, as in the main line of an X-ray photoelectron spectrum (XPS). It counts from the clean face's vacuum level, with the substrate's own lines held where they are on the clean face, as spectra are aligned in practice. A measured spectrum counts from the sample's Fermi level, and so lies several eV lower, so it's the distances between the lines here, the substrate's included, that compare with one. A shift is this line less the other, so that a positive one is a higher binding energy. Its initial-state part is the change in the depth of the shell's Kohn–Sham level without a hole, and its final-state part is the rest, which is negative where the hole is better screened. Satellites, multiplets and vibrations are left out.", "method": "Plane-wave PAW DFT in VASP 6.6.1, in r²SCAN, HSE06 and PBEsol, all on that one structure, with a cutoff of 450 eV, real-space projectors, Gaussian smearing of 0.05 eV, the Γ point, and the Coulomb kernel cut off across the vacuum. The PAW files are O, Si_GW, H, Ni and C. Each energy is the difference of two self-consistent total energies, with and without the hole (ΔSCF). The hole is spherical and has no spin, and the rest of the core is frozen. The runs are spin-polarised, with the total moment held at 2 μB. The electron leaves the slab. Our own classical correction turns the thin slab, with a hole in every cell, into a thick solid with one hole. It treats the hole as a charge in a layered dielectric (after Komsa and Pasquarello, Phys. Rev. Lett. 110, 095505, 2013), whose permittivity is the slab's own answer to a field in r²SCAN. With a hole the bands' fillings are held, with few or no empty bands, so VASP's warnings of too few bands and of their order are expected. The energy is minimised until a step gains under 3 meV, or for at most 21 steps (twice, if those still gain over 30), in PBEsol from the ground state's orbitals, and then in each other functional from the last one's. That aims at the state which grows out of the ground state, though where the hole pulls an empty level down, electrons can drift into it. Charges are Bader's, from critic2, and count the hole's own. They're only a rough guide to a shift, since a hole makes its atom's basin swell, and the border between two atoms of one element moves easily. So a species' gain of Bader electrons overstates what the hole draws from the slab, most of all where its atom is bonded to the surface. A bond here is a distance within about 0.4 Å of the sum of two covalent radii.", "scale": "The calculation gives only differences, so each functional is made to match one measured line of each element, which no shift depends on: Ni 2p3/2 at 852.8 eV from the Fermi level in NiAl (as given by Hsu et al., 1988), with HSE06 made to match r²SCAN on Ni(CO)4 gas instead; C 1s at 290.84 eV in CH4 gas (as given by Wang and Chong, 2025); O 1s at 539.9 eV in H2O gas (as given by Ozaki et al., 2016); Si 2p3/2 at 107.1 eV in SiH4 gas (our estimate from the 107.3 eV that Ozaki et al., 2016 give for Si 2p, which we take for the doublet's centre). ", "known_errors": "Our lab check was on OH, water and small molecules on oxides, half of them on TiO₂. r²SCAN missed 14 measured shifts between two lines of one element in one sample by 0.30 eV on average, or 11% of their mean size (HSE06 by 0.31 eV and PBEsol by 0.29 eV), and by 1.1 at most, and had the right sign in 14 of the 14 of 0.2 eV or more. It missed 4 distances between lines of unlike elements by 0.34 eV on average, or 0.16% (HSE06 by 0.26 eV and PBEsol by 0.53 eV), and by 0.5 at most. That met our own marks. It had no case like this one, with such a species on this sort of substrate, so these values' errors may be larger. A transition metal's own line in a compound is less sure: r²SCAN missed 6 measured shifts of Ti, Cr, Fe and Co between gases by 0.45 eV on average, or 18% (HSE06 by 0.30 eV). The scale of Ni is set in a metallic crystal, and carries over to other materials less well. On such scales r²SCAN's binding energies of gases were off from measurements by -0.1 to +0.1 eV for Sn, -1.2 to -0.3 eV for Ti, -1.1 to -0.3 eV for Cr, +0.3 to +0.4 eV for Fe and +0.2 to +0.9 eV for Co (at most 0.3%), and no other element was tested. A distance between such a line and another element's has that error too, and shifts between like compounds should be surer. On the molecules by which we chose the PAW files, r²SCAN's shifts differed on average from those of all-electron PySCF, whose whole core relaxes, by 0.08 eV for Ni (8%; 3 molecules; 0.23 eV in the final-state part alone), 0.05 eV for C (1%; 10 molecules; 0.03 eV in the final-state part alone), 0.03 eV for O (2%; 8 molecules; 0.05 eV in the final-state part alone) and 0.18 eV for Si (7%; 6 molecules; 0.11 eV in the final-state part alone). In tests on a few insulators and semiconductors, a line moved by 0.03 eV on average and 0.16 at most with the holes twice as far apart, at the same coverage (21 holes, in PBEsol); by 0.03 eV on average and 0.10 at most with a thicker slab (9 holes, in PBEsol); by 0.01 eV on average and 0.08 at most with a finer k-mesh (15 holes, in PBEsol); by 0.03 eV on average and 0.13 at most with a cutoff of 600 eV and exact projectors (9 holes, in r²SCAN). Between our thin slabs of one compound, the distance of the substrate's own lines from each other varies by up to about 0.4 eV (0.7 in SrTiO₃). No shift of a surface species from a free molecule was checked against measurements, and such a one also has the error of the face's vacuum level. The lines are for this coverage, and include the field of the species in the other cells. In three PBEsol tests outside metals, a quarter of the coverage moved a line by 0.14 to 0.37 eV, or 14 to 27% of the species' change to the vacuum level. A line also depends on its structure: bonds 0.02 Å shorter moved one molecule's Hf 4f by 0.22 eV.", "substrate": {"about": "Its own lines are of a hole on one atom near the clean slab's middle, which is only 4 Å under its outermost atoms, moved by their initial-state shifts to the mean of that element's atoms there.", "binding_energy_eV": {"Si 2p3/2": {"r²SCAN": 108.64, "HSE06": 108.69, "PBEsol": 108.4}, "O 1s": {"r²SCAN": 537.97, "HSE06": 537.95, "PBEsol": 537.94}}, "electronic_permittivity_in_the_slab's_middle_in_r²SCAN": 2.2, "change_of_the_vacuum_level_from_the_clean_face's_in_r²SCAN_eV": -0.48}, "lines": [{"line": "Ni 2p3/2", "atom": "Ni1", "which_is": "Ni in C5H5Ni, bonded to 5 C, and to O of the surface", "atoms_like_it_with_itself": 1, "bond_lengths_ang": {"C": [2.09, 2.1, 2.11, 2.12, 2.13], "surface O": [1.81]}, "height_over_the_clean_face's_outermost_heavy_atom_ang": 1.3, "doubt": "Its energy was slow to settle, probably as electrons drifted into a level that the hole pulls down. So every functional's value may include some or all of that transfer, and a measured line may be split, or lie higher. The atom has a moment, so its measured line is split by the hole's spin, and this is only about the mean of those parts. The functionals differ by over 1 eV, which is far more than usual.", "binding_energy_eV": {"r²SCAN": 860.6, "HSE06": 861.6, "PBEsol": 860.25}, "shifts": [{"from": "free Ni(CO)4's Ni bonded to 4 C", "eV": {"r²SCAN": -1.21, "HSE06": -0.22, "PBEsol": -1.52}, "initial-state_part_in_r²SCAN_eV": -0.75, "final-state_part_in_r²SCAN_eV": -0.46}], "in_r²SCAN": {"bader_charge_without_and_with_the_hole_e": [0.89, 0.87], "species'_gain_of_bader_electrons_with_the_hole": 0.25, "moment_without_and_with_the_hole_muB": [1.34, 0.42], "correction_for_the_hole's_images_already_included_eV": 2.24}}, {"line": "C 1s", "atom": "C2", "which_is": "C in C5H5Ni, bonded to H, 2 C and Ni", "atoms_like_it_with_itself": 5, "bond_lengths_ang": {"H": [1.08], "C": [1.42, 1.42], "Ni": [2.13]}, "height_over_the_clean_face's_outermost_heavy_atom_ang": 1.8, "binding_energy_eV": {"r²SCAN": 290.61, "HSE06": 290.63, "PBEsol": 290.74}, "shifts": [{"from": "free CH4's C bonded to 4 H", "eV": {"r²SCAN": -0.23, "HSE06": -0.21, "PBEsol": -0.1}, "initial-state_part_in_r²SCAN_eV": 1.89, "final-state_part_in_r²SCAN_eV": -2.12}], "in_r²SCAN": {"bader_charge_without_and_with_the_hole_e": [-0.17, -1.22], "species'_gain_of_bader_electrons_with_the_hole": 0.16, "range_of_the_like_atoms'_initial-state_shifts_from_this_one_eV": [-0.08, 0.06], "correction_for_the_hole's_images_already_included_eV": 2.24}}, {"line": "O 1s", "atom": "O3", "which_is": "surface O bonded to Si, and to Ni of the species", "atoms_like_it_with_itself": 1, "bond_lengths_ang": {"Si": [1.61], "species Ni": [1.81]}, "height_over_the_clean_face's_outermost_heavy_atom_ang": 0.0, "binding_energy_eV": {"r²SCAN": 536.68, "HSE06": 536.7, "PBEsol": 536.76}, "shifts": [{"from": "the substrate's own line", "eV": {"r²SCAN": -1.29, "HSE06": -1.25, "PBEsol": -1.19}, "initial-state_part_in_r²SCAN_eV": -0.48, "final-state_part_in_r²SCAN_eV": -0.81}], "in_r²SCAN": {"bader_charge_without_and_with_the_hole_e": [-1.44, -0.84], "correction_for_the_hole's_images_already_included_eV": 2.11}}], "agreement_of_the_functionals": {"shifts_whose_sign_they_agree_on": 3, "shifts_whose_sign_they_disagree_on": 0, "their_mean_span": "0.51 eV, or 56% of the shifts' mean size"}, "clean_face's_top_atoms'_binding_energies_in_r²SCAN_eV": ["O bonded to H and Si, 0.3 Å deep: 538.52", "O bonded to 2 Si, 1.3 Å deep: 538.13", "O bonded to 2 Si, 1.9 Å deep: 538.04", "O bonded to 2 Si, 2.9 Å deep: 537.98"], "structure": {"about": "In Å, with z along the outward normal. The atoms with lines are numbered, and the rest of the species and the slab's nearest atoms follow.", "cell_ang": [[12.857, 0.0, 0.0], [-2.052, 12.692, 0.0], [0.0, 0.0, 23.0]], "atoms": ["Ni1 0.00 0.00 0.00", "C2 1.49 1.45 0.46", "O3 -1.25 -0.09 -1.30", "C 0.87 -0.24 1.89", "C 0.72 1.15 1.61", "C 2.11 0.25 0.01", "C 1.73 -0.79 0.90", "H 0.40 -0.78 2.70", "H 0.11 1.85 2.17", "H 1.55 2.41 -0.03", "H 2.72 0.15 -0.87", "H 2.01 -1.83 0.80", "Si -1.07 0.66 -2.71", "H -1.23 -2.53 -1.52", "O 2.58 -3.16 -1.25", "H -3.75 -0.32 -1.32", "O -2.43 1.48 -3.07", "O -0.85 -0.43 -3.89", "O 3.90 -1.43 -2.66", "O 0.16 1.72 -2.67", "H 2.11 -4.00 -1.19", "O 2.69 1.87 -3.34", "O 1.31 -1.66 -3.07", "Si 2.67 -2.48 -2.72", "O 4.47 2.94 -1.66", "O -1.08 -3.47 -1.64", "O -4.65 -0.26 -1.66", "O 5.09 0.89 -3.24", "Si 4.24 2.26 -3.13", "Si 0.16 -1.65 -4.21", "Si 1.22 2.49 -3.61"]}, "run_times": ["the ground state of a slab in VASP, in PBEsol and then r²SCAN and then HSE06, with its answer to a field (122 atoms): 3,315 s on 16 vCPUs (Intel Xeon).", "a core hole of a slab in VASP, in PBEsol and then r²SCAN and then HSE06, 3 runs (122 atoms): 1,208 to 1,563 s each on 16 vCPUs (Intel Xeon)."]}